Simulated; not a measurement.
{"formula": "C22H20CdN6O10", "space_group": "P-1", "property": "relaxed structure and formation energy", "method": {"name": "r²SCAN+rVV10", "program": "dft", "known_error": "On molecular and organic crystals with hydrogen in our tests, none with a Hubbard U, it put 14 formation energies 0.1 eV per atom below their measured enthalpies, and made volumes 5% too small, on average. Its competing phases and elements may have used any of our builds. Put on one zero, their energies agreed within 0.13 meV per atom in nine of ten, but about one magnetic run in fifty ended in another state."}, "notes": ["The hull is built from a list of measured and predicted phases of these elements, in the same method. Most of those were relaxed by a learned potential and then loosely by DFT, which in a few left the potential's cell as it was.", "The formation energy leaves out zero-point energy, which matters with so much hydrogen, and in our tests those of compounds rich in N–H bonds lay 0.06 to 0.19 eV per atom below their measured enthalpies.", "The cohesive energy is relative to free atoms, and not to free molecules.", "An organic compound can lie far above the hull and still keep, since its bonds change only over high barriers.", "The groups are judged by their atoms' distances, and leave out bonds to metals.", "A label such as C1 counts that element's sites, in the structure's order.", "The formation energy is relative to hcp Cd, graphite, O₂ molecules, N₂ molecules and H₂ molecules.", "Our list of phases has no other structure of this formula, so none was compared.", "In a crystal of molecules, the gap in r²SCAN+rVV10 was typically 35 to 45% narrower than by G₀W₀ in our tests."], "values": {"formation_energy_eV_per_atom": -0.416, "energy_above_hull_meV_per_atom": 179, "cohesive_energy_eV_per_atom": 5.08, "band_gap_eV": 2.6, "gap_is_direct": false, "least_direct_gap_eV": 2.65, "density_g_per_cm3": 1.91, "volume_Å3_per_atom": 9.42, "magnetic_order": "none", "covalent_groups_of_non_metals_per_formula_unit": {"C12H10N2": 1, "C5H3N2O4": 2, "H2O": 2}, "dimensions_of_bonding": 0, "is_polar": false, "nearest_neighbours_Å": {"O–H": 0.98, "C–H": 1.08, "N–H": 1.08, "C–O": 1.22, "C–N": 1.32, "C–C": 1.35, "Cd–N": 2.25}, "neighbours": {"Cd": "2 N at 2.25 Å and 4 O (2 at 2.35 and 2 at 2.37 Å) [CdN₂O₄ octahedron, angles 73 to 107°]", "C1 and C3": "1 H at 1.08 to 1.09 Å, 1 N at 1.34 Å and 1 C at 1.38 Å (N–C–C 123°)", "C2 and C9": "2 O at 1.22 to 1.32 Å (122 to 124° apart) and 1 C at 1.47 to 1.48 Å", "C4, C5 and C11": "1 H at 1.08 to 1.09 Å and 2 C at 1.35 to 1.45 Å (C–C–C 119 to 125°)", "C6 and C8": "1 N at 1.36 to 1.37 Å and 2 C at 1.39 to 1.48 Å", "C7": "3 C (2 at 1.40 and 1 at 1.45 Å)", "C10": "1 H at 1.08 Å and 2 N at 1.32 and 1.34 Å (N–C–N 111°)", "O1 and O5": "1 C at 1.22 to 1.27 Å", "O2": "1 C at 1.26 Å and 1 Cd at 2.37 Å (C–O–Cd 115°)", "O3": "1 H at 1.03 Å and 1 C at 1.32 Å", "O4": "2 H at 0.98 and 0.99 Å (109° apart) and 1 Cd at 2.35 Å", "N1": "2 C at 1.34 Å (118° apart)", "N2": "2 C at 1.32 and 1.37 Å (107° apart) and 1 Cd at 2.25 Å", "N3": "1 H at 1.08 Å and 2 C at 1.34 and 1.36 Å (C–N–C 108°)", "H1, H3, H4, H5, H8 and H9": "1 C at 1.08 to 1.09 Å", "H2": "1 O at 1.03 Å, facing 1 O at 1.50 Å (O–H···O 176°)", "H6": "1 O at 0.99 Å, facing 1 O at 1.72 Å (O–H···O 163°)", "H7": "1 N at 1.08 Å, facing 1 N at 1.63 Å (N–H···N 169°)", "H10": "1 O at 0.98 Å, facing 1 O at 1.77 Å (O–H···O 157°)"}, "lowest_mixture_of_other_formulas": [{"formula": "NH4CH2O2N", "space_group": "Ibam", "share_of_atoms": 0.466, "formation_energy_eV_per_atom": -0.731, "structure_is_from": "the Materials Project"}, {"formula": "C", "share_of_atoms": 0.305}, {"formula": "(NH4)2CO3·H2O", "space_group": "Pnma", "share_of_atoms": 0.144, "formation_energy_eV_per_atom": -0.855, "structure_is_from": "OQMD"}, {"formula": "CdCO3", "space_group": "R-3c", "share_of_atoms": 0.085, "formation_energy_eV_per_atom": -1.547, "structure_is_from": "the Materials Project"}], "energy_above_that_mixture_meV_per_atom": 179}, "structure": {"cell": {"a": 4.775, "b": 7.007, "c": 17.222, "alpha": 94.46, "beta": 90.73, "gamma": 104.43}, "sites": [["Cd", "1a", 0, 0, 0], ["C", "2i", 0.0174, 0.6616, 0.6048], ["C", "2i", 0.036, 0.6135, 0.9017], ["C", "2i", 0.0692, 0.968, 0.6692], ["C", "2i", 0.1202, 0.9829, 0.3823], ["C", "2i", 0.1734, 0.3013, 0.4497], ["C", "2i", 0.1686, 0.3035, 0.1419], ["C", "2i", 0.2488, 0.1201, 0.444], ["C", "2i", 0.3371, 0.3749, 0.2093], ["C", "2i", 0.3833, 0.5557, 0.2622], ["C", "2i", 0.4037, 0.0879, 0.1668], ["C", "2i", 0.4496, 0.0817, 0.5012], ["O", "2i", 0.0771, 0.4494, 0.8753], ["O", "2i", 0.1595, 0.7124, 0.9623], ["O", "2i", 0.2365, 0.6845, 0.2453], ["O", "2i", 0.3724, 0.2211, 0.9404], ["O", "2i", 0.4508, 0.4163, 0.6812], ["N", "2i", 0.1375, 0.7935, 0.6637], ["N", "2i", 0.214, 0.1237, 0.1168], ["N", "2i", 0.4819, 0.2354, 0.2232], ["H", "2i", 0.0773, 0.5218, 0.6032], ["H", "2i", 0.1048, 0.634, 0.1965], ["H", "2i", 0.1722, 0.0736, 0.7168], ["H", "2i", 0.166, 0.8394, 0.3732], ["H", "2i", 0.2656, 0.4126, 0.4965], ["H", "2i", 0.2889, 0.3257, 0.9224], ["H", "2i", 0.3684, 0.7603, 0.7289], ["H", "2i", 0.4884, 0.9587, 0.1618], ["H", "2i", 0.4845, 0.8043, 0.4509], ["H", "2i", 0.4622, 0.7195, 0.0239]], "relaxed_in": "r²SCAN+rVV10", "before_relaxation": {"source": "a measured one from the Crystallography Open Database", "space_group": "P-1", "cell": {"a": 5.007, "b": 6.979, "c": 17.854, "alpha": 94.19, "beta": 94.7, "gamma": 104.88}, "sites": [["Cd", "1a", 0, 0, 0], ["C", "2i", 0.0224, 0.6717, 0.6041], ["C", "2i", 0.0406, 0.6225, 0.9029], ["C", "2i", 0.055, 0.9654, 0.671], ["C", "2i", 0.1314, 0.9865, 0.38], ["C", "2i", 0.1665, 0.2933, 0.4507], ["C", "2i", 0.1678, 0.2994, 0.1411], ["C", "2i", 0.2481, 0.117, 0.4435], ["C", "2i", 0.3305, 0.3684, 0.2086], ["C", "2i", 0.37, 0.5462, 0.2631], ["C", "2i", 0.4081, 0.0908, 0.1647], ["C", "2i", 0.4467, 0.0774, 0.5013], ["O", "2i", 0.0862, 0.464, 0.8762], ["O", "2i", 0.1569, 0.7217, 0.9637], ["O", "2i", 0.222, 0.6706, 0.2464], ["O", "2i", 0.3547, 0.2171, 0.9436], ["O", "2i", 0.4712, 0.4254, 0.6805], ["N", "2i", 0.133, 0.7969, 0.6642], ["N", "2i", 0.2202, 0.1246, 0.1146], ["N", "2i", 0.4786, 0.2328, 0.2216], ["H", "2i", 0.0743, 0.5531, 0.5982], ["H", "2i", 0.117, 0.6252, 0.2079], ["H", "2i", 0.1314, 0.0558, 0.713], ["H", "2i", 0.1793, 0.8669, 0.3722], ["H", "2i", 0.2385, 0.3867, 0.492], ["H", "2i", 0.2908, 0.3114, 0.9292], ["H", "2i", 0.403, 0.7613, 0.7401], ["H", "2i", 0.4814, 0.9812, 0.1605], ["H", "2i", 0.497, 0.8304, 0.4564], ["H", "2i", 0.4977, 0.7264, 0.0277]]}}, "measured": ["Measured at an unlisted temperature: a = 5.007 Å, b = 6.979 Å, c = 17.854 Å, α = 94.19°, β = 94.70° and γ = 104.88° (Mu et al., Journal of Solid State Chemistry, 2015; COD 1561937). The relaxed volume is 7.0% smaller. In the measured cell, the relaxed fractional coordinates put every atom but H within 0.11 Å of its measured place, and every H within 0.26 Å. A measured place of H is often rough, above all where it was found with X-rays, which hardly see H and put it too near the atom that it is bonded to."], "notes_on_the_results": {"notes": ["DFT reaches this structure both by itself and after a learned potential has taken the relaxation's first steps. No distortion of lower symmetry was looked for, except any that an order of spins or orbitals brings, so the crystal may be unstable against one.", "Its volume ends 7% smaller than in the measured structure from which it began. The calculation leaves out thermal and zero-point expansion.", "The strongest bonds, judged by their lengths, form separate CdC₁₀O₁₀N₄H₁₀ and C₁₂H₁₀N₂ groups, and the shortest contact between those is N–H at 1.63 Å. Between atoms other than H it is O–O at 2.68 Å.", "No moments survive from a start with parallel spins.", "The band gap is indirect, from the zone-boundary point k = (0.5, −0.5, 0) to the zone-boundary point k = (0, 0.5, −0.5). The least direct gap lies at the zone-boundary point k = (0.5, −0.5, 0). Here k is in the reciprocal axes of the conventional cell."]}, "run_times": {"relaxation_and_ground_state": ["The learned potential PET-MAD, first guess at the structure, which DFT may not use (59 atoms): 67 s on 4 vCPUs (AMD EPYC).", "r²SCAN+rVV10 single point, 2 runs (59 atoms, 18 k-points, spin-polarised): 13 to 42 s each on 16 vCPUs (Intel Xeon).", "r²SCAN+rVV10 relaxation, 5 runs (59 atoms): from 13 s (18 k-points, 2 steps) to 77 s (18 k-points, 20 steps) on 16 vCPUs, summing to 2.8 min.", "r²SCAN+rVV10 single point with band energies, 3 runs (59 atoms, 18 k-points): from 10 s (bands at 45 k-points) to 20 s (bands at 80 k-points) on 16 vCPUs, summing to 43 s.", "Together these used 75 vCPU-minutes."]}}